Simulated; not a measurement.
{"formula": "Ca2InSn2", "space_group": "P4/mbm", "property": "plasma frequency and Fermi velocity", "method": {"name": "r²SCAN", "program": "The DFT code and BoltzTraP2 26.3.1", "known_error": "In our tests on 28 metals, its plasma frequencies missed the measured ones by 13% in the median and were mostly too high, most of all in the magnets Fe and FeSn, at 1.7 and 2.6 times the measured."}, "notes": ["BoltzTraP2 interpolated the bands from 195 irreducible k-points. The sums over the Fermi surface are at 300 K, without spin–orbit coupling. The plasma frequency is Drude's, unscreened. All electrons are taken to have one mean free path λ, which isn't calculated. Correlations that make electrons heavier are left out."], "structure": {"cell": {"a": 7.744, "c": 4.783}, "sites": [["Ca", "4g", 0.171, 0.671, 0], ["In", "2b", 0, 0, 0.5], ["Sn", "4h", 0.3682, 0.8682, 0.5]], "relaxed_in": "r²SCAN", "starting_structure": "a calculated one from the Alexandria database"}, "values": {"plasma_frequency_eV": 3.88, "rms_fermi_velocity_1e5_m_per_s": 6.09, "resistivity_times_mean_free_path_1e-16_ohm_m2": 21.8, "lowest_plasma_frequency_eV": 3.06, "highest_plasma_frequency_eV": 4.23, "resistivity_times_mean_free_path_along_best_axis_1e-16_ohm_m2": 20.2, "resistivity_times_mean_free_path_along_worst_axis_1e-16_ohm_m2": 26.1}, "ground_state": {"method": "r²SCAN", "program": "dft", "energy_above_hull_meV_per_atom": 54, "magnetic_order": "none"}, "notes_on_the_results": {"notes": ["The plasma frequency is 4.23 eV in the ab plane and 3.06 along c, with a root mean square of 3.88. On their own k-mesh, these sums have 0.45 states per eV and atom at the Fermi level.", "The resistivity times λ is 20.2 × 10⁻¹⁶ Ω m² in the ab plane and 26.1 along c, with a harmonic mean of 21.8.", "The remaining notes are on the crystal's structure and ground state.", "Another structure of this formula, one from Alexandria in space group P4/mnc, lies 12 meV per atom below the crystal."]}, "run_times": {"this_property": ["r²SCAN single point with band energies (10 atoms, 144 k-points, bands at 36 k-points): 18 s on 4 vCPUs (AMD EPYC).", "r²SCAN single point with band energies, 4 runs (10 atoms, 144 k-points): from 11 s (bands at 195 k-points) to 18 s (bands at 320 k-points) on 16 vCPUs (AMD EPYC), summing to 58 s.", "BoltzTraP2, band interpolation and Boltzmann transport, 3 runs (10 atoms, 7 bands): from 6 s (36 irreducible k-points) to 8 s (84 irreducible k-points) on 4 vCPUs (AMD EPYC), summing to 21 s.", "Together these used 18 vCPU-minutes."]}}